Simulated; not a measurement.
{"formula": "La2RuN3", "space_group": "Immm", "property": "magnetic ordering temperature, exchange couplings and magnons", "method": {"name": "r²SCAN linear response, with a classical Monte Carlo", "program": "The DFT code and UppASD 6.0.2"}, "notes": ["The spins are turned slightly, with all the electrons free to relax, and the energy is mapped on E = −Σ J e·e over pairs of unit vectors, so a positive J favours parallel spins.", "The Curie–Weiss temperature is much rougher than an ordering temperature, and can have the wrong sign where couplings compete.", "A coupling's neighbours are the number of such pairs that an atom of its first site has, on average.", "An element's sites are numbered as they come in the structure.", "The remaining notes are on the crystal's structure and ground state.", "r²SCAN can give a metal moments that are too large, or that the real one lacks, and can choose the wrong order."], "caution": "Some of these results are doubtful; see the notes after them.", "values": {"neel_temperature_K": 285, "mean_field_temperature_K": 690, "curie_weiss_temperature_K": -370, "model_keeps_the_order": true, "magnon_bandwidth_meV": 219, "fastest_magnon_speed_km_per_s": 120, "mean_spins_with_what_they_induce_μB": {"Ru": 1.9}, "chief_couplings": [{"pair": "Ru–Ru", "distance_Å": 3.69, "neighbours": 2, "spins": "opposed", "J_meV": -9.2}, {"pair": "Ru–Ru", "distance_Å": 3.88, "neighbours": 2, "spins": "opposed", "J_meV": -58.4}, {"pair": "Ru–Ru", "distance_Å": 5.36, "neighbours": 4, "spins": "parallel", "J_meV": 2.6}, {"pair": "Ru–Ru", "distance_Å": 7.76, "neighbours": 2, "spins": "parallel", "J_meV": 13.7}, {"pair": "Ru–Ru", "distance_Å": 8.76, "neighbours": 8, "spins": "half opposed", "J_meV": 0.15}, {"pair": "Ru–Ru", "distance_Å": 11.64, "neighbours": 2, "spins": "opposed", "J_meV": -4.4}]}, "structure": {"cell": {"a": 3.694, "b": 3.88, "c": 13.013}, "sites": [["La", "4i", 0, 0, 0.3519], ["Ru", "2a", 0, 0, 0], ["N", "2d", 0.5, 0, 0.5], ["N", "4i", 0, 0, 0.1606]], "relaxed_in": "r²SCAN", "starting_structure": "a calculated one, made by putting other elements into a structure from the Materials Project or the Crystallography Open Database and relaxing it with the learned potential PET-OMat"}, "ground_state": {"method": "r²SCAN", "program": "dft", "energy_above_hull_meV_per_atom": 0, "magnetic_order": "antiferromagnetic"}, "notes_on_the_results": {"notes": ["In this calculation it has a gap of only 0.05 eV. That is judged on a k-mesh, between whose points so narrow a gap may close. The moment on N2 (0.14 μB) counts as induced, and not as a spin. Induced moments are by Hirshfeld's partitioning.", "All of one atom's couplings add up to: Ru +178 meV. In such a sum each counts as positive where it favours this order. The model fades them out between 7 and 14 Å, and each sum is of the faded ones, though the chief couplings are given whole. In the model, parallel spins lie 137 meV per spin above this order, with the structure held.", "This order isn't quite stable in the model, but cooling it in UppASD finds nothing that is lower by a thousandth of its energy.", "In one direction its order has next to no stiffness, since its layers or chains are hardly coupled or since couplings cancel, and a lone layer or chain of such spins never quite orders. So the Monte Carlo's figure is only an estimate: the temperature at which the order spreads across the finite sample that was simulated, or across one of its layers. Whether and where the real crystal orders would depend on its anisotropy and on quantum fluctuations, which are left out.", "The magnons are from linear spin-wave theory without anisotropy. The long waves' speed in the slowest direction couldn't be settled. The highest magnons lie above this calculation's gap of about 0.05 eV, though the theory assumes that they lie far below the electrons' own excitations. So their bandwidth may be far too high.", "The response is on a k-mesh of 162 points, with a smearing of 0.05 eV. The DFT code warned that this smearing is too wide for a gap on that mesh, so the couplings may be far from those at 0 K. The DFT code warned that this mesh is coarse for partly filled bands, so the couplings may be far off.", "The remaining notes are on the crystal's structure and ground state.", "The ground state's bands, in r²SCAN, touch or overlap only slightly, and that functional can close a real gap.", "The ground state leaves out spin–orbit coupling, which is strong on Ru, and can change or remove the moments, and with them the order and any gap."]}, "run_times": {"this_property": ["r²SCAN single point (12 atoms, 90 k-points, spin-polarised, light settings): 13 s on 4 vCPUs (AMD EPYC).", "r²SCAN single point with exchange couplings (12 atoms, 162 k-points, spin-polarised): 7.4 min on 4 vCPUs (Intel Xeon).", "UppASD, classical Heisenberg Monte Carlo temperature scan with the model's ground state and spin waves (2 spins and 118 couplings per cell, supercells of some thousands of spins): 4.6 min on 2 vCPUs (Intel Xeon).", "Together these used 40 vCPU-minutes."]}}